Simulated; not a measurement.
{"defect": "a vacancy of Ga", "passivant": "2 H", "place": "0.8 Å into the GaN from interface 1, the Ga face, (0001), of GaN under Al₂O₃", "stack": "Al₂O₃ on GaN(0001)", "series": ["H at one Ga vacancy (at Ga139, a vacancy of Ga) in a stack of Al₂O₃ on GaN(0001), by the number of passivating atoms"], "model": "The clean cell has 285 atoms and is 11.5 × 11.5 Å in the plane. It repeats 13 Å of GaN and 11 Å of amorphous Al₂O₃, with no vacuum. The cell is a periodic stack of 13 Å of GaN(0001), at its own r²SCAN lattice in the plane, and 11 Å of amorphous Al₂O₃, of about 3.2 g/cm³. The channel's two faces have 14 Ga–O, 12 N–Al, 3 N–H and 1 Ga–H bonds. The film has just enough oxygen to close every shell. The learned potentials NEP89 and PET-MAD melted the film and cooled it over about 110 ps, with restraints that kept the faces' chosen bonds, the layers and a small dipole, and hindered its crystallising. It was chosen from several such quenches for a clean gap and a weak field in the channel, in r²SCAN. r²SCAN made and undid 24 defects in it, to let it settle, and relaxed its atoms and its period. A real interface has many local structures, and this is only one model. The disorder of so small a cell leaves a built-in field of about 0.9 V/nm in the film, in HSE06, which shifts its levels with depth. The Al₂O₃ has partly ordered, following the crystal, with its O in five planes, so it is no true glass, though its band edges are taken as the glass's.", "method": "Plane-wave PAW DFT in our DFT code, with waves that fade out about a cutoff of 510 eV and end at 561, the one k-point (¼, ¼, ¼) and 0.01 eV of Gaussian smearing. The meta-GGA r²SCAN and the screened hybrid HSE06 each relaxed all the atoms, at a fixed lattice. The learned potential PET-MAD, which knows no charge, relaxed 82 starts of the bare defect and 56 with the passivant, and proposed their forms. Rough neutral single points, and then the relaxed states' orbitals, suggested which charges could be stable with the Fermi level between about -0.4 and 4.8 eV on HSE06's scale below. No charge past ±4 was tried, nor past ±2 in a cell that differs from the clean one only by an O atom or an added H. This case is an exception, as its search went on to +5. r²SCAN relaxed the likeliest forms, and any that were built by rule, with the charge +4, +3, +2, +1, 0, −1, −2 or −3 when bare and +5, +4, +3, +2, +1, 0 or −1 with the passivant. In each charge that the bare defect or the passivated one held, it also relaxed any new form among the lowest two that another learned potential found from those forms and 32 or more distortions. For the bare and the passivated defect that search had two rounds, whose starts and forms are counted together, repeats included. The second had more and other distortions, and handed up to twice as many forms to r²SCAN. In the end, in the model of the images, one Gaussian and its dipole were replaced, unless that gave a lower energy, by three Gaussian charges of either sign, at the defect's centre and 4 Å above and below it, which add up to its own and are fitted to the far atoms' potential. The forms were then ranked again. HSE06 relaxed the lowest of them, and further starts. Each charge's lowest state was then solved again with a free spin and a search for lower electronic states. A charge counts only if it stays at the defect, and its periodic images are removed by this study's own solution of Komsa and Pasquarello's model for layered dielectrics. The single points are only of the charges that HSE06 holds. So small a cell can't show a shallow level. A layer's band edges are calculated apart, in the same functional on a k-mesh, and lined up by the potential at its inner atoms. They are the bulk material's, and lack a thin layer's confinement, though a monolayer's are those of the lone sheet. A crystal's have r²SCAN's shift from spin–orbit coupling, which nothing else has, and a glass's lie in the tails of its bands. No energy has vibrations or temperature.", "known_errors": "Against 10 measured activation energies of H₂'s reaction with dangling bonds and of the H's loss, with zero-point terms, HSE06 was 0.35 eV off on average (16% of their size). That missed our marks, but beat predicting no change between like cases. The others' mean misses were: HISS 0.36 eV (17%), r²SCAN 0.39 eV (18%). At the Si and Ge of a channel, its barriers counted from H₂ in the gas were on average 0.33 eV too low (21%), and its energies to free an H atom 0.48 eV too high (18%). Some of the measured barriers count from H₂ dissolved in the oxide, which could move that first error by 0.1 eV (6%) either way. Those are all in Si, SiGe, SiC or SiO₂, and no other material's, passivant's or step's energy was checked. r²SCAN's anharmonic X–H stretches were on average 2.6% from 12 measured ones, some of them on free surfaces. That failed our check, as it did no better between like cases than predicting no change. Against 10 measured levels of dangling bonds at Si and SiC under SiO₂, HSE06 was 0.58 eV off on average (28% of the gap). That failed our check, as it did no better between like cases than predicting no change. On Si its +1/0 levels were on average 0.31 eV too low (28%), and its 0/−1 levels 0.13 eV too high (12%). On SiC those of a C adatom over a second-layer C, which may not be the measured centre, were 2.01 eV too high (62%). On the hollow site, which was tried afterwards, its +1/0 level was 0.43 eV too low (13%), and its 0/−1 level 0.92 eV too high (28%). Against 46 measured levels of main-group defects in bulk crystals, placed in the middle of such stacks' channels, HSE06 gave a value for 43, and was 0.13 eV off on average (7% of the gap). That missed our marks, but beat predicting no change between like cases. Against 24 measured levels of transition metals placed likewise, HSE06 was 0.18 eV off on average (13% of the gap). That passed our check. Against 9 measured levels in insulators, which are less surely assigned, HSE06 gave a value for 7, and was 0.54 eV off on average (8% of the insulator's calculated gap), mostly too low. That missed our marks, but beat predicting no change between like cases. Against 36 measured valence offsets at insulators, HSE06 was 0.73 eV off on average (36% of their size), mostly too low. That missed our marks, but beat predicting no change between like cases. HSE06's isotropic hyperfine couplings were a median of 22% from 9 measured ones. That missed our marks, but beat predicting no change between like cases. This stack's HSE06 barrier for holes from GaN into amorphous Al₂O₃, at its (0001) face, is 0.65 eV (60%) under the median of 5 laboratories' measurements, which span 1.4 eV. This stack's HSE06 barrier for holes from GaN into amorphous Al₂O₃, at its (000-1) face, is 0.56 eV (28%) under one laboratory's measurement. This stack's HSE06 barrier for electrons from GaN into amorphous Al₂O₃, at its (0001) face, is 0.40 eV (18%) under one laboratory's measurement. A 4×4 k-mesh moved r²SCAN's formation energies of seven defects by up to 0.03 eV (about 1%) in a stack on Si that is 12 Å wide, and a Si vacancy's by 0.18 eV (about 5%) in one of 11 Å. The search for forms had one round unless the method says two, and it can miss a lower one, above all in a glass. After one round, a harder search put some charge over 0.1 eV lower in r²SCAN in 18 of 70 random defects, by 0.55 eV on average (19% of those formation energies) and up to 1.3. After two, a third round did so in 8 of 50 others, by 0.47 eV on average (23% of those formation energies) and up to 1.0. A state with fewer than two unpaired electrons had our DFT code's light search for lower electronic states, and its standard one lowered none of 180 such states. In 139 defects, VASP's r²SCAN levels on the same structures differed by 0.02 eV on average (0.8% of the first layer's HSE06 gap). In 73 cases drawn at random, a wider search from another seed found a passivated form over 0.1 eV lower in r²SCAN for 21, by up to 3.44 eV (74% of its binding energy). In 69 cases, VASP's r²SCAN binding energy on the same structures differed by 0.03 eV on average (0.5%).", "notes": ["The lone interstitial: In HSE06's charge +1 it brings the new bonds N14–Ga59 and N74–H286. In HSE06's charge −1 it brings the new bonds Ga46–H286, Ga48–H286 and Ga58–H286.", "Bare: In HSE06's charge +4, +3, +2 and +1 a neighbouring N has moved into the vacant site and left its own, which makes another defect. So a level between such a charge and another joins two different defects.", "Bare: In HSE06 these atoms have left their sites in the clean stack, by up to 2.8 Å: in charge +4, O225; in charge +3, +2 and +1, O151 and O225. The energies and levels of such a charge include that rearrangement.", "Bare: In charge −3 the atoms ended in different forms in HSE06 and r²SCAN, so part of their difference is one of structure.", "Bare: In HSE06's charge −2 and −3 the stack has rebonded well beyond the defect, and an atom over 5 Å away has moved by over 1 Å. Its energy and levels include that rearrangement.", "Bare: HSE06's charge 0 has opposed spins, and is a broken-symmetry state.", "With the passivant: In HSE06 these atoms have left their sites in the clean stack, by up to 3.0 Å: in charge +5, +4 and +3, N125 and O225; in charge +2, N125, O151 and O225. The energies and levels of such a charge include that rearrangement.", "With the passivant: In charge +1 the atoms ended in different forms in HSE06 and r²SCAN, so part of their difference is one of structure.", "With the passivant: HSE06's charge +1 has opposed spins, and is a broken-symmetry state."], "conventions": "Edges, levels and orbitals count from each functional's own valence edge of GaN, where that layer comes nearest to the bare defect, though a lone interstitial inside that layer counts from the edge at its own place. A built-in field makes that edge vary with depth, which moves any energy that changes the charge. A binding energy is what it takes to remove the passivant, and a reaction energy is negative where passivation gives energy off. An energy at an edge or at mid-gap has the Fermi level there in GaN, and each defect in its lowest held charge. Atoms keep their numbers in the clean stack, added ones follow those, and z runs across the layers. Each near atom is at its periodic image nearest the defect, so a bond may cross the cell's edge. An IAO charge is an atom's charge in our DFT code's intrinsic atomic orbitals.", "band_edges_eV": {"HSE06": {"GaN": {"valence": 0.0, "conduction": 3.21}, "amorphous Al₂O₃": {"valence": -0.42, "conduction": 5.02}}, "HISS": {"GaN": {"valence": 0.0, "conduction": 4.06}, "amorphous Al₂O₃": {"valence": -0.66, "conduction": 5.85}}, "TASK": {"GaN": {"valence": 0.0, "conduction": 3.11}, "amorphous Al₂O₃": {"valence": -0.26, "conduction": 5.85}}, "r²SCAN": {"GaN": {"valence": 0.0, "conduction": 2.36}, "amorphous Al₂O₃": {"valence": -0.15, "conduction": 4.23}}, "G₀W₀ from HSE06, in the bulk crystal, on HSE06's scale, with no like correction to the defect's levels": {"known_error": "G₀W₀'s edges aren't shown to be better than the hybrids'. It has no vertex terms or vibrations, its gap of Si is 1.41 eV, or 26% over the 1.12 measured at room temperature, and a start from r²SCAN made seven crystals' gaps 6 to 15% narrower.", "GaN": {"valence": -0.8, "conduction": 3.11}}}, "binding_energy_eV": {"against 2 free H atoms": {"with both in charge +4": {"HSE06": 7.53, "HISS": 7.65, "r²SCAN": 7.41}, "with both in charge +3": {"HSE06": 7.05, "HISS": 7.39, "r²SCAN": 6.97}, "with both in charge +2": {"HSE06": 7.55, "HISS": 7.88, "r²SCAN": 7.46}, "with both in charge +1": {"HSE06": 7.97, "HISS": 8.26, "r²SCAN": 8.16}, "with both in charge 0": {"HSE06": 9.62, "HISS": 9.65, "r²SCAN": 9.52}, "with both in charge −1": {"HSE06": 9.77, "HISS": 9.81, "r²SCAN": 9.59}, "at the valence edge": {"HSE06": 7.92, "HISS": 8.35, "r²SCAN": 6.97}, "at mid-gap": {"HSE06": 9.64, "HISS": 9.81, "r²SCAN": 9.59}, "at the conduction edge": {"HSE06": 7.51, "HISS": 6.86, "r²SCAN": 8.05}}, "against 2 separate atoms of interstitial H, as found at one place 5.1 Å into the GaN": {"at the valence edge, where HSE06 gives that the charge +1": {"r²SCAN": 1.92}, "at mid-gap, where HSE06 gives that the charge +1": {"HSE06": 6.73, "r²SCAN": 6.91}, "at the conduction edge, where HSE06 gives that the charge −1": {"HSE06": 6.43, "r²SCAN": 7.28}}}, "reaction_energy_at_mid-gap_eV": {"exchanging atoms with H₂ molecules": {"HSE06": -5.11, "HISS": -5.29, "r²SCAN": -4.93}}, "effect on the gap of GaN": {"bare, it has a deep level in the gap, though the search didn't reach charge +5, which may be lower; with the passivant, it has a deep level in the gap": ["HSE06", "HISS", "TASK", "r²SCAN"]}, "lowest_held_charges_as_the_Fermi_level_rises_through_that_gap": {"bare": {"HSE06": ["+4", "+3", "+2", "−1", "−2", "−3"], "HISS": ["+4", "+3", "+2", "−1", "−2", "−3"], "TASK": ["+3", "+2", "−1", "−2", "−3"], "r²SCAN": ["+3", "+2", "−1", "−2", "−3"]}, "passivated": {"HSE06": ["+5", "+4", "+3", "0", "−1"], "HISS": ["+5", "+4", "+3", "0", "−1"], "TASK": ["+5", "+3", "0", "−1"], "r²SCAN": ["+3", "0", "−1"]}}, "charge_transition_levels_eV": {"bare": {"+4/+3": {"HSE06": 0.08, "HISS": 0.61, "TASK": -0.55, "r²SCAN": -0.5}, "+3/+2": {"HSE06": 1.47, "HISS": 1.82, "TASK": 1.03, "r²SCAN": 0.88}, "+2/+1, which are never the lowest together in HSE06": {"HSE06": 1.86, "HISS": 2.08, "TASK": 1.27, "r²SCAN": 1.37}, "+2/−1": {"HSE06": 1.65, "HISS": 1.95, "TASK": 1.12, "r²SCAN": 1.01}, "+1/0, which are never the lowest together in HSE06": {"HSE06": 1.92, "HISS": 2.08, "TASK": 1.49, "r²SCAN": 1.06}, "0/−1, which are never the lowest together in HSE06": {"HSE06": 1.16, "HISS": 1.68, "TASK": 0.58, "r²SCAN": 0.59}, "−1/−2": {"HSE06": 1.8, "HISS": 2.27, "TASK": 1.5, "r²SCAN": 1.35}, "−2/−3": {"HSE06": 2.36, "HISS": 2.89, "TASK": 1.76, "r²SCAN": 1.83}}, "passivated": {"+5/+4": {"HSE06": 0.39, "HISS": 0.69, "TASK": 0.07, "r²SCAN": -0.12}, "+4/+3": {"HSE06": 0.55, "HISS": 0.87, "TASK": 0.04, "r²SCAN": -0.06}, "+3/+2, which are never the lowest together in HSE06": {"HSE06": 0.97, "HISS": 1.33, "TASK": 0.56, "r²SCAN": 0.38}, "+3/0": {"HSE06": 0.89, "HISS": 1.24, "TASK": 0.23, "r²SCAN": 0.25}, "+2/+1, which are never the lowest together in HSE06": {"HSE06": 1.45, "HISS": 1.7, "TASK": 0.59, "r²SCAN": 0.68}, "+1/0, which are never the lowest together in HSE06": {"HSE06": 0.26, "HISS": 0.69, "TASK": -0.47, "r²SCAN": -0.3}, "0/−1": {"HSE06": 1.02, "HISS": 1.52, "TASK": 0.5, "r²SCAN": 0.52}}}, "agreement_of_the_functionals": {"spread_of_the_binding_energy_at_mid-gap": "0.22 eV, or 2% of HSE06's binding energy", "all_give_the_reaction_with_the_elements_one_sign": true}, "bare_at_mid-gap_in_HSE06": [{"charge": "+2", "net_spin_moment_mu_B": 1, "atoms": [{"atom": "N124", "bonds_angstrom": {"Ga138": 1.853, "Ga142": 1.87, "Ga109": 1.888}, "bond_angles_degrees": [107.6, 110.0, 116.0], "iao_charge": -0.88, "iao_charge_in_the_clean_stack": -0.86}, {"atom": "O154", "bonds_angstrom": {"Al276": 1.675, "Al275": 1.718}, "bond_angles_degrees": [135.1], "iao_charge": -0.92, "iao_charge_in_the_clean_stack": -0.82}, {"atom": "N134", "bonds_angstrom": {"N125": 1.192, "Ga149": 2.079, "Ga119": 2.115}, "bond_angles_degrees": [114.1, 117.6, 118.6], "iao_charge": -0.28, "iao_charge_in_the_clean_stack": -0.86}, {"atom": "N125", "bonds_angstrom": {"N134": 1.192}, "iao_charge": 0.05, "iao_charge_in_the_clean_stack": -0.85}, {"atom": "Ga110", "bonds_angstrom": {"N91": 1.93, "N98": 1.933, "N94": 1.94, "O151": 1.98}, "bond_angles_degrees": [103.9, 105.6, 108.8, 109.4, 109.7, 119.1], "iao_charge": 0.94, "iao_charge_in_the_clean_stack": 0.86}, {"atom": "Ga136", "bonds_angstrom": {"O151": 1.889, "N121": 1.922, "N135": 1.938, "O225": 2.093}, "bond_angles_degrees": [99.0, 108.0, 108.1, 111.6, 113.1, 115.7], "iao_charge": 1.02, "iao_charge_in_the_clean_stack": 0.94}, {"atom": "Ga143", "bonds_angstrom": {"O151": 1.872, "N122": 1.917, "N129": 1.918, "O158": 1.967}, "bond_angles_degrees": [100.0, 106.0, 110.4, 111.9, 113.3, 114.1], "iao_charge": 1.02, "iao_charge_in_the_clean_stack": 0.94}, {"atom": "Ga150", "bonds_angstrom": {"O165": 1.817, "N135": 1.872, "N132": 1.894}, "bond_angles_degrees": [114.4, 118.2, 123.8], "iao_charge": 0.99, "iao_charge_in_the_clean_stack": 0.93}], "distances_across_the_defect_angstrom": {"N134–N125": 1.19, "N124–N125": 2.46, "O154–N125": 2.85, "N124–N134": 3.11, "O154–N134": 3.63, "N124–O154": 3.67}, "new_bonds_angstrom": {"Ga110–O151": 1.98, "N125–N134": 1.19, "Ga136–O225": 2.09, "Ga143–O151": 1.87, "O212–Al252": 2.01}, "broken_bonds_angstrom": {"Ga110–N125": 3.33, "N125–Ga136": 3.37, "N125–Ga143": 3.91, "N134–Ga150": 2.44, "O151–Al230": 3.78, "O151–Al275": 4.55, "Al203–O237": 2.42, "O212–Al231": 2.82, "O225–Al252": 3.83}, "largest_move_of_a_host_atom_angstrom": {"within 5 Å": 2.75, "beyond": 0.83}, "hirshfeld_spins": {"N125": 0.6, "N134": 0.15}, "hyperfine_couplings_MHz": [{"atom": "Ga149", "isotope": "Ga-69", "isotropic": 399.7, "principal_values": [372.4, 372.8, 454.0]}, {"atom": "Ga119", "isotope": "Ga-69", "isotropic": 284.4, "principal_values": [258.6, 259.5, 335.2]}, {"atom": "N125", "isotope": "N-14", "isotropic": 20.3, "principal_values": [-20.6, -14.6, 96.1]}, {"atom": "N134", "isotope": "N-14", "isotropic": -9.0, "principal_values": [-19.1, -13.2, 5.4]}], "localised_orbitals": [{"eV": -1.56, "spin": "down", "filling": 1.0, "share_on_the_near_atoms": 0.38, "largest_shares": {"O154": 0.34, "O197": 0.07}}, {"eV": -0.1, "spin": "down", "filling": 1.0, "share_on_the_near_atoms": 0.74, "largest_shares": {"N124": 0.55}}, {"eV": -0.1, "spin": "up", "filling": 1.0, "share_on_the_near_atoms": 0.74, "largest_shares": {"N124": 0.54}}, {"eV": 0.42, "spin": "up", "filling": 1.0, "share_on_the_near_atoms": 0.85, "largest_shares": {"N125": 0.42, "N134": 0.24}}, {"eV": 3.12, "spin": "up", "filling": 0.0, "share_on_the_near_atoms": 0.86, "largest_shares": {"N125": 0.42, "N134": 0.23, "Ga150": 0.07}}, {"eV": 3.43, "spin": "down", "filling": 0.0, "share_on_the_near_atoms": 0.47, "largest_shares": {"N125": 0.17, "N134": 0.08, "Ga136": 0.05, "Ga150": 0.03}}, {"eV": 3.48, "spin": "down", "filling": 0.0, "share_on_the_near_atoms": 0.77, "largest_shares": {"N125": 0.4, "N134": 0.16}}], "included_correction_for_periodic_images_eV": 0.4}], "passivated_in_HSE06": [{"charge": "+5", "net_spin_moment_mu_B": 0, "atoms": [{"atom": "H286", "bonds_angstrom": {"O154": 0.966}, "iao_charge": 0.41}, {"atom": "H287", "bonds_angstrom": {"N124": 1.012}, "iao_charge": 0.29}, {"atom": "N124", "bonds_angstrom": {"H287": 1.012, "Ga138": 1.937, "Ga142": 1.944, "Ga109": 2.009}, "bond_angles_degrees": [102.2, 108.0, 108.2, 108.4, 112.2, 117.4], "iao_charge": -0.82, "iao_charge_in_the_clean_stack": -0.86}, {"atom": "O154", "bonds_angstrom": {"H286": 0.966, "Al276": 1.834, "Al275": 1.911}, "bond_angles_degrees": [105.3, 108.6, 125.5], "iao_charge": -0.76, "iao_charge_in_the_clean_stack": -0.82}, {"atom": "N134", "bonds_angstrom": {"N125": 1.091, "Ga149": 2.256}, "bond_angles_degrees": [140.6], "iao_charge": 0.12, "iao_charge_in_the_clean_stack": -0.86}, {"atom": "N125", "bonds_angstrom": {"N134": 1.091}, "iao_charge": 0.11, "iao_charge_in_the_clean_stack": -0.85}, {"atom": "Ga110", "bonds_angstrom": {"N91": 1.911, "N98": 1.916, "N94": 1.937, "O151": 2.061}, "bond_angles_degrees": [105.4, 107.6, 108.2, 110.9, 111.3, 113.3], "iao_charge": 0.93, "iao_charge_in_the_clean_stack": 0.86}, {"atom": "Ga119", "bonds_angstrom": {"N105": 1.871, "N104": 1.873, "N94": 1.885}, "bond_angles_degrees": [119.3, 120.3, 120.3], "iao_charge": 0.88, "iao_charge_in_the_clean_stack": 0.86}], "distances_across_the_defect_angstrom": {"N134–N125": 1.09, "N124–N134": 2.92, "O154–N134": 2.97, "N124–N125": 3.06, "N124–O154": 3.59, "O154–N125": 3.66}, "new_bonds_angstrom": {"Ga110–O151": 2.06, "N124–H287": 1.01, "N125–N134": 1.09, "Ga136–O225": 2.1, "Ga143–O151": 1.89, "O154–H286": 0.97, "O212–Al252": 2.02, "O217–Al276": 1.99}, "broken_bonds_angstrom": {"Ga110–N125": 3.14, "Ga119–N134": 3.22, "N125–Ga136": 3.35, "N125–Ga143": 4.35, "N134–Ga150": 2.85, "O151–Al230": 3.75, "O151–Al275": 4.47, "Al203–O237": 2.35, "O212–Al231": 2.86, "O225–Al252": 3.88}, "largest_move_of_a_host_atom_angstrom": {"within 5 Å": 2.69, "beyond": 0.78}, "localised_orbitals": [{"eV": 1.35, "spin": "both", "filling": 0.0, "share_on_the_near_atoms": 0.8, "largest_shares": {"N125": 0.38, "N134": 0.36, "Ga149": 0.06}}, {"eV": 1.77, "spin": "both", "filling": 0.0, "share_on_the_near_atoms": 0.84, "largest_shares": {"N134": 0.41, "N125": 0.37}}], "included_correction_for_periodic_images_eV": 2.86}, {"charge": "+4", "net_spin_moment_mu_B": 1, "atoms": [{"atom": "H286", "bonds_angstrom": {"O154": 0.969}, "iao_charge": 0.38}, {"atom": "H287", "bonds_angstrom": {"N124": 1.014}, "iao_charge": 0.3}, {"atom": "N124", "bonds_angstrom": {"H287": 1.014, "Ga142": 1.932, "Ga138": 1.935, "Ga109": 1.994}, "bond_angles_degrees": [104.6, 105.0, 107.8, 109.9, 110.2, 118.5], "iao_charge": -0.82, "iao_charge_in_the_clean_stack": -0.86}, {"atom": "O154", "bonds_angstrom": {"H286": 0.969, "Al276": 1.823, "Al275": 1.883}, "bond_angles_degrees": [105.6, 107.0, 126.7], "iao_charge": -0.76, "iao_charge_in_the_clean_stack": -0.82}, {"atom": "N134", "bonds_angstrom": {"N125": 1.165, "Ga149": 2.265}, "bond_angles_degrees": [104.0], "iao_charge": -0.1, "iao_charge_in_the_clean_stack": -0.86}, {"atom": "N125", "bonds_angstrom": {"N134": 1.165, "Ga150": 2.081, "Ga119": 2.113}, "bond_angles_degrees": [117.3, 120.9, 121.7], "iao_charge": -0.12, "iao_charge_in_the_clean_stack": -0.85}, {"atom": "Ga110", "bonds_angstrom": {"N91": 1.917, "N98": 1.92, "N94": 1.934, "O151": 2.044}, "bond_angles_degrees": [106.1, 107.9, 108.7, 110.4, 110.9, 112.8], "iao_charge": 0.93, "iao_charge_in_the_clean_stack": 0.86}, {"atom": "Ga119", "bonds_angstrom": {"N105": 1.89, "N104": 1.896, "N94": 1.897, "N125": 2.113}, "bond_angles_degrees": [96.1, 99.7, 104.5, 116.8, 116.9, 117.2], "iao_charge": 0.87, "iao_charge_in_the_clean_stack": 0.86}], "distances_across_the_defect_angstrom": {"N134–N125": 1.16, "N124–N134": 2.73, "O154–N134": 2.83, "N124–N125": 3.49, "N124–O154": 3.6, "O154–N125": 3.75}, "new_bonds_angstrom": {"Ga110–O151": 2.04, "Ga119–N125": 2.11, "N124–H287": 1.01, "N125–N134": 1.16, "N125–Ga150": 2.08, "Ga136–O225": 2.13, "Ga143–O151": 1.9, "O154–H286": 0.97, "O212–Al252": 2.01, "O217–Al276": 1.99}, "broken_bonds_angstrom": {"Ga110–N125": 3.59, "Ga119–N134": 2.9, "N125–Ga136": 3.68, "N125–Ga143": 4.92, "N134–Ga150": 2.81, "O151–Al230": 3.74, "O151–Al275": 4.46, "Al203–O237": 2.3, "O212–Al231": 2.89, "O225–Al252": 3.86}, "largest_move_of_a_host_atom_angstrom": {"within 5 Å": 3.03, "beyond": 0.9}, "hirshfeld_spins": {"N134": 0.5, "N125": 0.23}, "hyperfine_couplings_MHz": [{"atom": "Ga150", "isotope": "Ga-69", "isotropic": 181.2, "principal_values": [152.4, 153.5, 237.5]}, {"atom": "Ga119", "isotope": "Ga-69", "isotropic": 93.2, "principal_values": [70.5, 71.7, 137.5]}, {"atom": "N134", "isotope": "N-14", "isotropic": 22.8, "principal_values": [-10.8, -7.7, 87.1]}, {"atom": "N125", "isotope": "N-14", "isotropic": -2.3, "principal_values": [-18.7, -13.7, 25.5]}], "localised_orbitals": [{"eV": -0.85, "spin": "up", "filling": 1.0, "share_on_the_near_atoms": 0.72, "largest_shares": {"N134": 0.34, "N125": 0.27}}, {"eV": 1.48, "spin": "up", "filling": 0.0, "share_on_the_near_atoms": 0.85, "largest_shares": {"N125": 0.4, "N134": 0.32}}, {"eV": 1.71, "spin": "down", "filling": 0.0, "share_on_the_near_atoms": 0.86, "largest_shares": {"N125": 0.38, "N134": 0.32, "Ga149": 0.07}}, {"eV": 1.99, "spin": "down", "filling": 0.0, "share_on_the_near_atoms": 0.75, "largest_shares": {"N134": 0.43, "N125": 0.21, "Ga150": 0.07}}], "included_correction_for_periodic_images_eV": 1.86}, {"charge": "+3", "net_spin_moment_mu_B": 2, "atoms": [{"atom": "H286", "bonds_angstrom": {"O154": 0.987}, "iao_charge": 0.38}, {"atom": "H287", "bonds_angstrom": {"N124": 1.017}, "iao_charge": 0.3}, {"atom": "N124", "bonds_angstrom": {"H287": 1.017, "Ga142": 1.933, "Ga138": 1.934, "Ga109": 1.986}, "bond_angles_degrees": [105.2, 107.0, 107.7, 108.1, 109.5, 118.5], "iao_charge": -0.82, "iao_charge_in_the_clean_stack": -0.86}, {"atom": "O154", "bonds_angstrom": {"H286": 0.987, "Al276": 1.814, "Al275": 1.874}, "bond_angles_degrees": [106.1, 110.2, 126.4], "iao_charge": -0.78, "iao_charge_in_the_clean_stack": -0.82}, {"atom": "N134", "bonds_angstrom": {"N125": 1.259, "Ga149": 1.954}, "bond_angles_degrees": [110.7], "iao_charge": -0.29, "iao_charge_in_the_clean_stack": -0.86}, {"atom": "N125", "bonds_angstrom": {"N134": 1.259, "Ga150": 1.961, "Ga119": 1.972}, "bond_angles_degrees": [111.5, 121.4, 125.2], "iao_charge": -0.34, "iao_charge_in_the_clean_stack": -0.85}, {"atom": "Ga110", "bonds_angstrom": {"N91": 1.922, "N98": 1.929, "N94": 1.932, "O151": 2.031}, "bond_angles_degrees": [105.9, 107.3, 108.7, 109.6, 110.9, 114.4], "iao_charge": 0.93, "iao_charge_in_the_clean_stack": 0.86}, {"atom": "Ga119", "bonds_angstrom": {"N105": 1.914, "N94": 1.919, "N104": 1.919, "N125": 1.972}, "bond_angles_degrees": [99.1, 103.0, 111.2, 113.7, 113.9, 114.3], "iao_charge": 0.87, "iao_charge_in_the_clean_stack": 0.86}], "distances_across_the_defect_angstrom": {"N134–N125": 1.26, "O154–N134": 2.72, "N124–N134": 2.83, "N124–N125": 3.46, "N124–O154": 3.58, "O154–N125": 3.7}, "new_bonds_angstrom": {"Ga110–O151": 2.03, "Ga119–N125": 1.97, "N124–H287": 1.02, "N125–N134": 1.26, "N125–Ga150": 1.96, "Ga136–O225": 2.16, "Ga143–O151": 1.89, "O154–H286": 0.99, "O212–Al252": 2.0, "O217–Al276": 2.02}, "broken_bonds_angstrom": {"Ga110–N125": 3.51, "Ga119–N134": 2.89, "N125–Ga136": 3.6, "N125–Ga143": 4.87, "N134–Ga150": 2.69, "O151–Al230": 3.74, "O151–Al275": 4.47, "Al203–O237": 2.33, "O212–Al231": 2.9, "O225–Al252": 3.85}, "largest_move_of_a_host_atom_angstrom": {"within 5 Å": 2.96, "beyond": 0.92}, "hirshfeld_spins": {"N134": 0.85, "N125": 0.64}, "hyperfine_couplings_MHz": [{"atom": "Ga149", "isotope": "Ga-69", "isotropic": 180.7, "principal_values": [165.4, 167.7, 209.1]}, {"atom": "Ga150", "isotope": "Ga-69", "isotropic": 133.0, "principal_values": [118.8, 120.1, 159.9]}, {"atom": "Ga119", "isotope": "Ga-69", "isotropic": 90.7, "principal_values": [78.5, 80.8, 112.8]}, {"atom": "N134", "isotope": "N-14", "isotropic": 21.2, "principal_values": [-5.6, 21.6, 47.5]}], "localised_orbitals": [{"eV": -0.45, "spin": "up", "filling": 1.0, "share_on_the_near_atoms": 0.77, "largest_shares": {"N134": 0.37, "N125": 0.24}}, {"eV": -0.22, "spin": "up", "filling": 1.0, "share_on_the_near_atoms": 0.85, "largest_shares": {"N125": 0.4, "N134": 0.29}}, {"eV": 2.74, "spin": "down", "filling": 0.0, "share_on_the_near_atoms": 0.78, "largest_shares": {"N134": 0.34, "N125": 0.26, "H286": 0.05}}, {"eV": 2.84, "spin": "down", "filling": 0.0, "share_on_the_near_atoms": 0.87, "largest_shares": {"N134": 0.35, "N125": 0.28}}], "included_correction_for_periodic_images_eV": 1.06}, {"charge": "+2", "net_spin_moment_mu_B": 1, "atoms": [{"atom": "H286", "bonds_angstrom": {"N134": 1.02}, "iao_charge": 0.3}, {"atom": "H287", "bonds_angstrom": {"N124": 1.019}, "iao_charge": 0.31}, {"atom": "N124", "bonds_angstrom": {"H287": 1.019, "Ga138": 1.926, "Ga142": 1.927, "Ga109": 1.973}, "bond_angles_degrees": [103.6, 106.0, 106.3, 109.6, 111.0, 119.3], "iao_charge": -0.82, "iao_charge_in_the_clean_stack": -0.86}, {"atom": "O154", "bonds_angstrom": {"Al276": 1.692, "Al275": 1.743}, "bond_angles_degrees": [132.2], "iao_charge": -0.93, "iao_charge_in_the_clean_stack": -0.82}, {"atom": "N134", "bonds_angstrom": {"H286": 1.02, "N125": 1.33, "Ga149": 1.922}, "bond_angles_degrees": [106.7, 109.0, 111.9], "iao_charge": -0.42, "iao_charge_in_the_clean_stack": -0.86}, {"atom": "N125", "bonds_angstrom": {"N134": 1.33, "Ga150": 1.906, "Ga119": 1.91}, "bond_angles_degrees": [112.7, 122.1, 124.4], "iao_charge": -0.42, "iao_charge_in_the_clean_stack": -0.85}, {"atom": "Ga110", "bonds_angstrom": {"N91": 1.924, "N94": 1.933, "N98": 1.936, "O151": 2.017}, "bond_angles_degrees": [105.9, 107.1, 108.8, 109.1, 110.6, 115.2], "iao_charge": 0.93, "iao_charge_in_the_clean_stack": 0.86}, {"atom": "Ga119", "bonds_angstrom": {"N125": 1.91, "N104": 1.929, "N105": 1.932, "N94": 1.94}, "bond_angles_degrees": [98.6, 105.4, 111.6, 112.0, 113.9, 114.4], "iao_charge": 0.86, "iao_charge_in_the_clean_stack": 0.86}], "distances_across_the_defect_angstrom": {"N134–N125": 1.33, "O154–N134": 2.79, "N124–N134": 2.81, "N124–N125": 3.54, "N124–O154": 3.68, "O154–N125": 3.82}, "new_bonds_angstrom": {"Ga110–O151": 2.02, "Ga119–N125": 1.91, "N124–H287": 1.02, "N125–N134": 1.33, "N125–Ga150": 1.91, "N134–H286": 1.02, "Ga136–O225": 2.13, "Ga143–O151": 1.89, "O212–Al252": 2.02}, "broken_bonds_angstrom": {"Ga110–N125": 3.53, "Ga119–N134": 2.85, "N125–Ga136": 3.62, "N125–Ga143": 4.91, "N134–Ga150": 2.71, "O151–Al230": 3.77, "O151–Al275": 4.47, "Al203–O237": 2.44, "O212–Al231": 2.81, "O225–Al252": 3.83}, "largest_move_of_a_host_atom_angstrom": {"within 5 Å": 3.02, "beyond": 0.83}, "hirshfeld_spins": {"N125": 0.45, "N134": 0.31}, "hyperfine_couplings_MHz": [{"atom": "Ga149", "isotope": "Ga-69", "isotropic": 337.2, "principal_values": [315.9, 317.8, 378.0]}, {"atom": "N125", "isotope": "N-14", "isotropic": 23.8, "principal_values": [-4.0, -2.9, 78.1]}, {"atom": "N134", "isotope": "N-14", "isotropic": 19.9, "principal_values": [0.2, 1.2, 58.2]}, {"atom": "Ga119", "isotope": "Ga-69", "isotropic": -50.0, "principal_values": [-56.6, -52.0, -41.3]}], "localised_orbitals": [{"eV": -0.69, "spin": "up", "filling": 1.0, "share_on_the_near_atoms": 0.47, "largest_shares": {"N125": 0.19, "N134": 0.12, "N135": 0.06, "N133": 0.05}}, {"eV": -0.41, "spin": "down", "filling": 1.0, "share_on_the_near_atoms": 0.68, "largest_shares": {"N125": 0.28, "N134": 0.22, "H286": 0.07, "N135": 0.06}}, {"eV": 0.04, "spin": "up", "filling": 1.0, "share_on_the_near_atoms": 0.89, "largest_shares": {"N125": 0.38, "N134": 0.3}}, {"eV": 2.88, "spin": "down", "filling": 0.0, "share_on_the_near_atoms": 0.86, "largest_shares": {"N125": 0.4, "N134": 0.23}}], "included_correction_for_periodic_images_eV": 0.41}, {"charge": "+1", "net_spin_moment_mu_B": 0, "atoms": [{"atom": "H286", "bonds_angstrom": {"O154": 0.966}, "iao_charge": 0.41}, {"atom": "H287", "bonds_angstrom": {"N124": 1.019}, "iao_charge": 0.3}, {"atom": "N124", "bonds_angstrom": {"H287": 1.019, "Ga138": 1.945, "Ga142": 1.959, "Ga109": 1.996}, "bond_angles_degrees": [107.3, 107.5, 107.9, 108.0, 108.9, 116.9], "iao_charge": -0.82, "iao_charge_in_the_clean_stack": -0.86}, {"atom": "O154", "bonds_angstrom": {"H286": 0.966, "Al276": 1.818, "Al275": 2.002}, "bond_angles_degrees": [100.2, 106.3, 135.3], "iao_charge": -0.77, "iao_charge_in_the_clean_stack": -0.82}, {"atom": "N134", "bonds_angstrom": {"Ga150": 1.936, "Ga119": 1.947, "Ga149": 1.951}, "bond_angles_degrees": [111.7, 115.7, 121.3], "iao_charge": -0.59, "iao_charge_in_the_clean_stack": -0.86}, {"atom": "N125", "bonds_angstrom": {"Ga143": 1.924, "Ga136": 1.932, "Ga110": 1.941}, "bond_angles_degrees": [112.7, 117.8, 118.6], "iao_charge": -0.59, "iao_charge_in_the_clean_stack": -0.85}], "distances_across_the_defect_angstrom": {"N124–N125": 3.44, "N124–O154": 3.46, "N124–N134": 3.49, "N134–N125": 3.69, "O154–N134": 3.8, "O154–N125": 4.09}, "new_bonds_angstrom": {"N124–H287": 1.02, "O154–H286": 0.97, "O217–Al276": 2.05}, "largest_move_of_a_host_atom_angstrom": {"within 5 Å": 0.53, "beyond": 0.12}, "hirshfeld_spins": {"N134": -0.77, "N125": 0.76}, "localised_orbitals": [{"eV": 1.58, "spin": "down", "filling": 0.0, "share_on_the_near_atoms": 0.78, "largest_shares": {"N125": 0.68}}, {"eV": 1.61, "spin": "up", "filling": 0.0, "share_on_the_near_atoms": 0.78, "largest_shares": {"N134": 0.69}}], "included_correction_for_periodic_images_eV": 0.13}, {"charge": "0", "net_spin_moment_mu_B": 1, "atoms": [{"atom": "H286", "bonds_angstrom": {"N124": 1.017}, "iao_charge": 0.3}, {"atom": "H287", "bonds_angstrom": {"N134": 1.017}, "iao_charge": 0.29}, {"atom": "N124", "bonds_angstrom": {"H286": 1.017, "Ga138": 1.94, "Ga142": 1.953, "Ga109": 1.985}, "bond_angles_degrees": [104.3, 106.7, 107.2, 109.1, 111.7, 117.8], "iao_charge": -0.82, "iao_charge_in_the_clean_stack": -0.86}, {"atom": "O154", "bonds_angstrom": {"Al276": 1.691, "Al275": 1.793}, "bond_angles_degrees": [140.0], "iao_charge": -0.94, "iao_charge_in_the_clean_stack": -0.82}, {"atom": "N134", "bonds_angstrom": {"H287": 1.017, "Ga119": 1.951, "Ga150": 1.959, "Ga149": 1.967}, "bond_angles_degrees": [100.6, 104.9, 109.0, 111.7, 112.4, 117.0], "iao_charge": -0.82, "iao_charge_in_the_clean_stack": -0.86}, {"atom": "N125", "bonds_angstrom": {"Ga143": 1.927, "Ga110": 1.936, "Ga136": 1.938}, "bond_angles_degrees": [112.5, 118.3, 118.8], "iao_charge": -0.59, "iao_charge_in_the_clean_stack": -0.85}], "distances_across_the_defect_angstrom": {"N124–N134": 3.39, "O154–N134": 3.42, "N124–O154": 3.43, "N124–N125": 3.47, "N134–N125": 3.56, "O154–N125": 4.0}, "new_bonds_angstrom": {"N124–H286": 1.02, "N134–H287": 1.02}, "largest_move_of_a_host_atom_angstrom": {"within 5 Å": 0.38, "beyond": 0.12}, "hirshfeld_spins": {"N125": 0.76}, "hyperfine_couplings_MHz": [{"atom": "Ga143", "isotope": "Ga-69", "isotropic": -119.4, "principal_values": [-121.6, -119.7, -117.0]}, {"atom": "N125", "isotope": "N-14", "isotropic": 31.2, "principal_values": [-8.1, -8.0, 109.6]}, {"atom": "Ga110", "isotope": "Ga-69", "isotropic": -100.3, "principal_values": [-105.9, -102.6, -92.3]}, {"atom": "Ga136", "isotope": "Ga-69", "isotropic": -101.7, "principal_values": [-103.1, -101.8, -100.1]}], "localised_orbitals": [{"eV": -0.72, "spin": "up", "filling": 1.0, "share_on_the_near_atoms": 0.58, "largest_shares": {"O154": 0.51, "O197": 0.13}}, {"eV": -0.72, "spin": "down", "filling": 1.0, "share_on_the_near_atoms": 0.58, "largest_shares": {"O154": 0.5, "O197": 0.12}}, {"eV": 1.83, "spin": "down", "filling": 0.0, "share_on_the_near_atoms": 0.79, "largest_shares": {"N125": 0.68}}], "included_correction_for_periodic_images_eV": -0.01}, {"charge": "−1", "net_spin_moment_mu_B": 0, "atoms": [{"atom": "H286", "bonds_angstrom": {"N134": 1.021}, "iao_charge": 0.3}, {"atom": "H287", "bonds_angstrom": {"N125": 1.022}, "iao_charge": 0.3}, {"atom": "N124", "bonds_angstrom": {"Ga138": 1.867, "Ga142": 1.882, "Ga109": 1.891}, "bond_angles_degrees": [106.6, 108.8, 115.2], "iao_charge": -0.94, "iao_charge_in_the_clean_stack": -0.86}, {"atom": "O154", "bonds_angstrom": {"Al276": 1.678, "Al275": 1.763}, "bond_angles_degrees": [148.1], "iao_charge": -0.93, "iao_charge_in_the_clean_stack": -0.82}, {"atom": "N134", "bonds_angstrom": {"H286": 1.021, "Ga119": 1.948, "Ga150": 1.95, "Ga149": 1.961}, "bond_angles_degrees": [101.7, 107.7, 108.7, 109.4, 111.7, 117.1], "iao_charge": -0.83, "iao_charge_in_the_clean_stack": -0.86}, {"atom": "N125", "bonds_angstrom": {"H287": 1.022, "Ga143": 1.937, "Ga110": 1.943, "Ga136": 1.944}, "bond_angles_degrees": [101.5, 106.8, 109.0, 110.2, 114.2, 114.3], "iao_charge": -0.83, "iao_charge_in_the_clean_stack": -0.85}], "distances_across_the_defect_angstrom": {"N124–N125": 3.25, "N124–N134": 3.3, "N134–N125": 3.43, "O154–N134": 3.52, "N124–O154": 3.52, "O154–N125": 3.92}, "new_bonds_angstrom": {"N125–H287": 1.02, "N134–H286": 1.02}, "largest_move_of_a_host_atom_angstrom": {"within 5 Å": 0.41, "beyond": 0.19}, "localised_orbitals": [{"eV": -0.36, "spin": "both", "filling": 1.0, "share_on_the_near_atoms": 0.37, "largest_shares": {"O154": 0.28, "O197": 0.08}}, {"eV": -0.35, "spin": "both", "filling": 1.0, "share_on_the_near_atoms": 0.36, "largest_shares": {"O154": 0.26, "O197": 0.05}}, {"eV": 0.51, "spin": "both", "filling": 1.0, "share_on_the_near_atoms": 0.69, "largest_shares": {"N124": 0.51}}], "included_correction_for_periodic_images_eV": 0.13, "near_atoms_angstrom": {"H286": [-0.84, -0.09, -0.2], "H287": [0.52, 1.25, -0.23], "N124": [1.46, -0.92, -0.54], "N134": [-1.77, -0.25, -0.56], "N125": [0.61, 2.21, -0.57], "O154": [-0.08, -0.1, 2.52], "Ga138": [0.96, -2.64, -0.02], "Ga109": [1.42, -0.9, -2.43], "Ga149": [-2.22, -1.98, 0.24], "Ga119": [-1.67, -0.17, -2.51], "N94": [0.09, 0.37, -3.12], "Ga142": [3.17, -0.37, 0.04], "Ga150": [-2.97, 1.16, 0.05], "Ga110": [0.54, 2.15, -2.51], "N133": [-0.86, -3.21, -0.5], "O165": [-2.63, 1.0, 1.87], "Al275": [-1.08, 1.29, 2.94], "Al276": [0.55, -1.59, 2.96], "Ga136": [-0.76, 3.33, 0.24], "O151": [-0.45, 2.79, 2.02], "O153": [0.8, -2.91, 1.81], "Ga143": [2.34, 2.71, 0.16], "N135": [-2.51, 2.92, -0.53], "N129": [3.6, 1.43, -0.57]}}], "hydrogen's_vibrations_in_r²SCAN": {"charge": "−1", "stretches_with_only_that_bond's_atoms_moving_per_cm": [{"bond": "N125–H287", "length_angstrom": 1.025, "with_H": {"harmonic": 3348, "anharmonic_fundamental": 3173}, "with_D": {"harmonic": 2447, "anharmonic_fundamental": 2353}}], "harmonic_modes_of_its_H_with_all_other_atoms_held_per_cm": [842, 929, 982, 1101, 3236, 3274], "their_zero_point_energy_eV": {"H": 0.643, "D": 0.455}}, "higher_forms_with_the_passivant": {"charge +5": {"r²SCAN": [{"eV_higher": 0.35, "net_spin_moment_mu_B": 0, "new_bonds_angstrom": {"Ga110–O151": 2.05, "Ga119–N125": 2.35, "N124–H287": 1.02, "N125–N134": 1.1, "Ga136–O225": 2.09, "Ga143–O151": 1.9, "O154–H286": 0.96, "O212–Al252": 2.04, "O217–Al276": 1.98}, "broken_bonds_angstrom": {"Ga110–N125": 3.2, "Ga119–N134": 3.17, "N125–Ga136": 3.47, "N125–Ga143": 4.52, "N134–Ga150": 2.89, "O151–Al230": 3.74, "O151–Al275": 4.47, "Al203–O237": 2.32, "O212–Al231": 2.84, "O225–Al252": 3.88}}, {"eV_higher": 1.26, "net_spin_moment_mu_B": 0, "new_bonds_angstrom": {"N124–H286": 1.01, "N125–N134": 1.1, "Ga136–O225": 1.98, "Ga143–O151": 1.93, "O151–H287": 0.97, "O212–Al252": 2.03}, "broken_bonds_angstrom": {"Ga110–N125": 3.78, "Ga119–N134": 2.44, "N125–Ga136": 3.42, "N125–Ga143": 4.26, "N134–Ga149": 2.38, "N134–Ga150": 2.77, "O151–Al230": 3.27, "O151–Al275": 3.94, "O212–Al231": 2.83, "O225–Al252": 3.8}}, {"eV_higher": 1.9, "net_spin_moment_mu_B": 0, "new_bonds_angstrom": {"Ga110–O151": 2.0, "N125–N134": 1.12, "Ga136–O225": 2.08, "Ga143–O151": 1.89, "O153–H287": 0.97, "O155–Al213": 2.2, "O165–H286": 0.98, "O170–Al275": 1.83, "O212–Al252": 2.02, "O217–Al276": 1.98, "Al240–O269": 1.9}, "broken_bonds_angstrom": {"Ga110–N125": 3.53, "Ga119–N134": 2.5, "N125–Ga136": 3.38, "N125–Ga143": 3.78, "N134–Ga149": 2.57, "N134–Ga150": 2.43, "O151–Al230": 3.77, "O151–Al275": 5.03, "O165–Al275": 3.02, "O170–Al240": 3.02, "Al203–O237": 2.84, "O212–Al231": 2.7, "Al220–O269": 2.42, "O225–Al252": 3.8}}, {"eV_higher": 2.12, "net_spin_moment_mu_B": 0, "new_bonds_angstrom": {"N125–N134": 1.12, "Ga136–O225": 1.99, "Ga143–O151": 1.95, "O151–H286": 0.99, "O165–H287": 0.98, "O170–Al275": 1.82, "O212–Al252": 2.02, "Al240–O269": 1.9}, "broken_bonds_angstrom": {"Ga110–N125": 3.64, "Ga119–N134": 2.87, "N125–Ga136": 3.54, "N125–Ga143": 3.92, "N134–Ga150": 2.56, "O151–Al230": 3.6, "O151–Al275": 4.83, "O165–Al275": 3.0, "O170–Al240": 3.04, "Al203–O237": 2.87, "O212–Al231": 2.74, "Al220–O269": 2.41, "O225–Al252": 3.8}}]}, "charge +4": {"HSE06": [{"eV_higher": 0.05, "net_spin_moment_mu_B": 1, "new_bonds_angstrom": {"Ga110–O151": 2.04, "N124–H287": 1.01, "N125–N134": 1.16, "N125–Ga149": 2.03, "Ga136–O225": 2.12, "Ga143–O151": 1.89, "O154–H286": 0.97, "O212–Al252": 2.01, "O217–Al276": 1.99}, "broken_bonds_angstrom": {"Ga110–N125": 4.19, "N125–Ga136": 4.05, "N125–Ga143": 4.86, "N134–Ga149": 2.87, "N134–Ga150": 2.5, "O151–Al230": 3.74, "O151–Al275": 4.5, "Al203–O237": 2.31, "O212–Al231": 2.9, "O225–Al252": 3.87}}], "r²SCAN": [{"eV_higher": 0.2, "net_spin_moment_mu_B": 1, "new_bonds_angstrom": {"Ga110–O151": 2.02, "N124–H287": 1.02, "N125–N134": 1.18, "Ga136–O225": 2.11, "Ga143–O151": 1.88, "O154–H286": 0.98, "O212–Al252": 2.02, "O217–Al276": 2.01}, "broken_bonds_angstrom": {"Ga110–N125": 3.51, "N125–Ga136": 3.39, "N125–Ga143": 4.1, "N134–Ga150": 2.59, "O151–Al230": 3.75, "O151–Al275": 4.53, "O212–Al231": 2.86, "O225–Al252": 3.87}}, {"eV_higher": 0.97, "net_spin_moment_mu_B": 1, "new_bonds_angstrom": {"N124–H286": 1.02, "N125–N134": 1.17, "Ga136–O225": 1.98, "Ga143–O151": 1.94, "O151–H287": 0.98, "O212–Al252": 2.05}, "broken_bonds_angstrom": {"Ga110–N125": 3.58, "N125–Ga136": 3.39, "N125–Ga143": 4.13, "N134–Ga150": 2.65, "O151–Al230": 3.58, "O151–Al275": 4.31, "Al203–O237": 2.34, "O212–Al231": 2.8, "O225–Al252": 3.83}}, {"eV_higher": 2.32, "net_spin_moment_mu_B": 1, "new_bonds_angstrom": {"Ga110–O151": 1.98, "N125–N134": 1.23, "Ga136–O225": 2.12, "Ga143–O151": 1.88, "O153–H287": 0.97, "O155–Al213": 2.17, "O165–H286": 0.97, "O170–Al275": 1.84, "O212–Al252": 2.02, "O217–Al276": 2.0, "Al240–O269": 1.9}, "broken_bonds_angstrom": {"Ga110–N125": 3.52, "N125–Ga136": 3.44, "N125–Ga143": 3.93, "O151–Al230": 3.77, "O151–Al275": 5.06, "O165–Al275": 3.02, "O170–Al240": 3.01, "Al203–O237": 2.85, "O212–Al231": 2.69, "Al220–O269": 2.41, "O225–Al252": 3.79}}]}, "charge +3": {"r²SCAN": [{"eV_higher": 0.31, "net_spin_moment_mu_B": 0, "new_bonds_angstrom": {"Ga110–O151": 2.03, "Ga119–N125": 2.01, "N124–H287": 1.02, "N125–N134": 1.24, "N125–Ga150": 2.01, "N134–H286": 1.04, "Ga136–O225": 2.09, "Ga143–O151": 1.9, "O212–Al252": 2.05}, "broken_bonds_angstrom": {"Ga110–N125": 3.55, "Ga119–N134": 2.91, "N125–Ga136": 3.62, "N125–Ga143": 4.89, "N134–Ga150": 2.71, "O151–Al230": 3.75, "O151–Al275": 4.43, "Al203–O237": 2.41, "O212–Al231": 2.76, "O225–Al252": 3.85}}, {"eV_higher": 0.72, "net_spin_moment_mu_B": 0, "new_bonds_angstrom": {"Ga110–O151": 2.03, "Ga119–N125": 2.0, "N124–H287": 1.02, "N125–N134": 1.25, "N125–Ga150": 1.99, "Ga136–O225": 2.14, "Ga143–O151": 1.9, "O154–H286": 1.06, "O212–Al252": 2.02, "O217–Al276": 2.1}, "broken_bonds_angstrom": {"Ga110–N125": 3.53, "Ga119–N134": 2.95, "N125–Ga136": 3.6, "N125–Ga143": 4.85, "N134–Ga150": 2.66, "O151–Al230": 3.74, "O151–Al275": 4.45, "Al203–O237": 2.3, "O212–Al231": 2.86, "O225–Al252": 3.85}}]}, "charge +1": {"r²SCAN": [{"eV_higher": 0.0, "net_spin_moment_mu_B": 2, "new_bonds_angstrom": {"N124–H287": 1.02, "O154–H286": 0.97, "O217–Al276": 2.08}}, {"eV_higher": 0.51, "net_spin_moment_mu_B": 0, "new_bonds_angstrom": {"N124–H286": 1.02, "N125–H287": 1.02}}, {"eV_higher": 0.59, "net_spin_moment_mu_B": 0, "new_bonds_angstrom": {"N125–H287": 1.02, "O154–H286": 0.97, "O217–Al276": 2.08}}, {"eV_higher": 0.77, "net_spin_moment_mu_B": 2, "new_bonds_angstrom": {"N125–H286": 1.02, "O151–H287": 0.97}, "broken_bonds_angstrom": {"O151–Al275": 2.55}}, {"eV_higher": 0.81, "net_spin_moment_mu_B": 0, "new_bonds_angstrom": {"N124–H287": 1.02, "O154–H286": 0.97, "O217–Al276": 2.08}}, {"eV_higher": 0.93, "net_spin_moment_mu_B": 0, "new_bonds_angstrom": {"N124–H287": 1.02, "O154–H286": 0.97, "O217–Al276": 2.05}}, {"eV_higher": 1.0, "net_spin_moment_mu_B": 0, "new_bonds_angstrom": {"Ga110–O151": 2.0, "Ga119–N125": 1.83, "N124–H287": 1.04, "N125–N134": 1.45, "N125–Ga150": 1.84, "N134–H286": 1.01, "Ga136–O225": 2.15, "Ga143–O151": 1.88, "O155–Al213": 2.2, "O212–Al252": 2.02}, "broken_bonds_angstrom": {"Ga110–N125": 3.39, "Ga119–N134": 2.83, "N125–Ga136": 3.52, "N125–Ga143": 4.83, "N134–Ga150": 2.76, "O151–Al230": 3.77, "O151–Al275": 4.46, "O197–Al275": 2.38, "Al203–O237": 2.45, "O212–Al231": 2.72, "O225–Al252": 3.81}}, {"eV_higher": 1.16, "net_spin_moment_mu_B": 0, "new_bonds_angstrom": {"N134–H286": 1.02, "O151–H287": 0.98}}]}, "charge 0": {"r²SCAN": [{"eV_higher": 0.17, "net_spin_moment_mu_B": 1, "new_bonds_angstrom": {"N124–H286": 1.02, "N134–H287": 1.02, "Al203–O246": 2.18, "O217–Al276": 2.01, "O246–Al262": 2.29}, "broken_bonds_angstrom": {"Al189–O233": 2.63, "Al189–O246": 3.22, "O267–Al275": 2.79}}, {"eV_higher": 0.45, "net_spin_moment_mu_B": 1, "new_bonds_angstrom": {"N134–H287": 1.02, "O154–H286": 0.97, "O217–Al276": 2.11}}, {"eV_higher": 0.67, "net_spin_moment_mu_B": 1, "new_bonds_angstrom": {"N124–H286": 1.02, "O154–H287": 0.98}}, {"eV_higher": 0.77, "net_spin_moment_mu_B": 1, "new_bonds_angstrom": {"N124–H287": 1.03, "O154–H286": 0.97, "O155–Al213": 2.22, "Al203–O246": 2.2, "O217–Al276": 1.93, "O246–Al262": 2.28}, "broken_bonds_angstrom": {"Al182–O239": 2.61, "Al189–O233": 2.58, "Al189–O246": 3.16, "O267–Al275": 2.78}}, {"eV_higher": 1.0, "net_spin_moment_mu_B": 1, "new_bonds_angstrom": {"N134–H286": 1.03, "O151–H287": 0.98}}, {"eV_higher": 1.75, "net_spin_moment_mu_B": 1, "new_bonds_angstrom": {"N125–H286": 1.03, "O151–H287": 0.97, "O155–Al213": 2.17, "Al178–O217": 2.07}, "broken_bonds_angstrom": {"Al182–O239": 2.64, "Al189–O246": 2.99}}]}, "charge −1": {"r²SCAN": [{"eV_higher": 0.08, "net_spin_moment_mu_B": 0, "new_bonds_angstrom": {"N125–H287": 1.02, "N134–H286": 1.02, "Al203–O246": 2.15, "O217–Al276": 2.03, "O246–Al262": 2.28}, "broken_bonds_angstrom": {"Al189–O233": 2.68, "Al189–O246": 3.26, "O267–Al275": 2.84}}, {"eV_higher": 0.11, "net_spin_moment_mu_B": 0, "new_bonds_angstrom": {"N124–H286": 1.02, "N134–H287": 1.02}, "broken_bonds_angstrom": {"O267–Al275": 2.4}}, {"eV_higher": 0.17, "net_spin_moment_mu_B": 0, "new_bonds_angstrom": {"N124–H286": 1.02, "N125–H287": 1.02}}, {"eV_higher": 0.82, "net_spin_moment_mu_B": 0, "new_bonds_angstrom": {"N125–H287": 1.03, "O154–H286": 0.98, "O155–Al213": 2.21}}, {"eV_higher": 0.87, "net_spin_moment_mu_B": 0, "new_bonds_angstrom": {"N134–H287": 1.03, "O154–H286": 0.98, "O155–Al213": 2.18}}, {"eV_higher": 1.05, "net_spin_moment_mu_B": 0, "new_bonds_angstrom": {"N124–H286": 1.03, "O154–H287": 0.98}}, {"eV_higher": 1.1, "net_spin_moment_mu_B": 0, "new_bonds_angstrom": {"N124–H287": 1.03, "O154–H286": 0.97, "O155–Al213": 2.16, "Al203–O246": 2.19, "O217–Al276": 1.94, "O246–Al262": 2.27}, "broken_bonds_angstrom": {"Al182–O239": 2.62, "Al189–O233": 2.64, "Al189–O246": 3.18, "O267–Al275": 2.83}}, {"eV_higher": 1.36, "net_spin_moment_mu_B": 0, "new_bonds_angstrom": {"N134–H286": 1.03, "O151–H287": 0.98}, "broken_bonds_angstrom": {"O197–Al275": 2.39}}, {"eV_higher": 2.16, "net_spin_moment_mu_B": 0, "new_bonds_angstrom": {"N125–H286": 1.03, "O151–H287": 0.97, "O155–Al213": 2.15, "Al178–O217": 2.07, "O246–Al262": 2.23}, "broken_bonds_angstrom": {"Al182–O239": 2.64, "Al189–O233": 2.51, "Al189–O246": 3.17, "O267–Al275": 2.56}}]}}, "run_times": ["r²SCAN relaxation in our DFT code, 61 runs (284 to 286 atoms): 75 to 2,109 s each on 16 vCPUs (AMD EPYC, AMD EPYC 9755, AMD EPYC 9R45, Intel Xeon, Intel Xeon 6975P-C).", "search of the defect's forms with the learned potential PET-MAD, 6 runs (284 to 286 atoms): 136 to 578 s each on 16 vCPUs (AMD EPYC, Intel Xeon).", "r²SCAN single point with a search for lower states in our DFT code, 4 runs (285 to 286 atoms): 141 to 457 s each on 16 vCPUs (AMD EPYC, AMD EPYC 9755, Intel Xeon).", "r²SCAN rough single points on the proposed forms in our DFT code, 21 runs (284 to 286 atoms): 47 to 748 s each on 16 vCPUs (AMD EPYC, AMD EPYC 9755, Intel Xeon, Intel Xeon 6975P-C, Intel Xeon Platinum 8259CL).", "relaxations with a learned potential, and not DFT, 31 runs (284 to 286 atoms): 7 to 23 s each on one shared H100.", "r²SCAN relaxation in our DFT code, 104 runs (284 to 286 atoms): 11 to 39 s each on one H100.", "r²SCAN single point with a search for lower states in our DFT code, 22 runs (284 to 286 atoms): 12 to 33 s each on one H100.", "HSE06 relaxation in our DFT code, 4 runs (285 to 286 atoms): 310 to 690 s each on 16 vCPUs (AMD EPYC, Intel Xeon).", "HSE06 single point with a search for lower states in our DFT code, 4 runs (285 to 286 atoms): 611 to 1,440 s each on 32 vCPUs (AMD EPYC, Intel Xeon).", "HSE06 relaxation in our DFT code, 20 runs (284 to 286 atoms): 16 to 46 s each on one H100.", "HSE06 single point with a search for lower states in our DFT code, 15 runs (284 to 286 atoms): 38 to 101 s each on one H100.", "HISS single point with a search for lower states in our DFT code, 15 runs (284 to 286 atoms): 55 to 134 s each on one H100.", "HISS single point with a search for lower states in our DFT code (285 atoms): 607 s on 32 vCPUs (AMD EPYC).", "TASK single point with a search for lower states in our DFT code, 15 runs (284 to 286 atoms): 13 to 40 s each on one H100.", "TASK single point with a search for lower states in our DFT code (285 atoms): 132 s on 16 vCPUs (AMD EPYC).", "r²SCAN displacements of hydrogen in our DFT code (286 atoms): 1,181 s on 16 vCPUs (AMD EPYC 9755).", "HSE06 relaxation in our DFT code (286 atoms): 382 s on 32 vCPUs (AMD EPYC)."]}